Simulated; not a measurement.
{"formula": "CaMn2Ga9", "space_group": "P6/mmm", "property": "altermagnetism and spin splitting", "method": {"name": "r²SCAN", "program": "dft", "known_error": "Its classing of a given order agreed with a second analysis for all 137 antiferromagnets in our tests, so it is as sure as the calculated order and structure."}, "notes": ["The remaining notes are on the crystal's structure and ground state.", "r²SCAN can give a metal moments that are too large, or that the real one lacks, and can choose the wrong order."], "values": {"is_altermagnet": false, "largest_spin_moment_within_a_sphere_μB": 2.31}, "structure": {"cell": {"a": 8.115, "c": 3.712}, "sites": [["Ca", "1a", 0, 0, 0], ["Mn", "2c", "1/3", "2/3", 0], ["Ga", "3f", 0.5, 0, 0], ["Ga", "6m", 0.2024, 0.4048, 0.5]], "relaxed_in": "r²SCAN", "starting_structure": "a calculated one from the Alexandria database"}, "ground_state": {"method": "r²SCAN", "program": "dft", "energy_above_hull_meV_per_atom": 109, "magnetic_order": "antiferromagnetic"}, "notes_on_the_results": {"notes": ["In the calculated order, spins are parallel out to 3.71 Å, and opposed in all of the Mn–Mn pairs at 4.69 Å and in all at 5.98 Å. The real crystal's pattern can be another.", "It isn't an altermagnet, since an inversion takes one spin's atoms to the other's, which makes the two spins' bands the same at every k-point. None of the orders that were searched is one."]}}